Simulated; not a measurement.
{"film": "amorphous In–Ga–Zn oxide (In:Ga:Zn = 5:1:3)", "defect": "one H in an oxygen vacancy", "method": "Plane-wave PAW DFT in VASP 6.6.1, with the potentials In_d, Ga_d_GW, Zn, O and H, at 450 eV, in a periodic amorphous cell of about 72 metal atoms, made self-consistent at the one k-point (¼, ¼, ¼). Each run begins with a rough one in PBEsol, which in a charged cell gives a BRMIX warning, as it starts from neutral atoms. Every run is a single point at a structure that r²SCAN relaxed in our DFT code, in a cell that a learned potential had quenched. A defect's structure is a minimum from a search about one site. It needn't be the lowest there, nor its charge the stable one. The cell has one defect for about 100 O, and a uniform background cancels any charge. Its O are matched to the perfect film's by the least movement, which also names any vacant site, and a distance from the defect is from the nearest of that site and its H. r²SCAN and LAK are meta-GGAs, and HSE06 is a screened hybrid. A shift is a core electron's binding energy, as XPS sees it, less its element's mean in the perfect cell. An initial-state shift has no hole, and is that of the depth of r²SCAN's 1s level, for the metals too. A shift with the hole comes from the cost in total energy of taking an electron from one atom's O 1s, In 3d, Ga 2p or Zn 2p shell and out of the cell, while the valence electrons relax, without spin, and the atoms and the other core electrons are held. That cost less the 1s level's depth is set against its mean over eight O, or two atoms of that metal, drawn at random from the perfect cell, and the difference is added to the initial-state shift. A defect's cell is aligned with the perfect one on the levels of the half of the atoms that lie furthest from the defect. The atoms described are any hydroxyl's O, the nearest metal to any H on metal and, where electrons are trapped, the nearby metal or pair of metals whose spheres gain most s electrons in r²SCAN. Beside an H, those must also match the metals that hold the electrons in our DFT code. If that leaves no O or no metal, the most changed one is added, which is that within 4 Å whose 1s level the defect moves most, up or down. In, Ga and Zn count as bonded to O within 2.65, 2.35 and 2.5 Å, and to H within 2.45, 2.2 and 2.25, and H to O within 1.3.", "film's_making": "The film is modelled by 6 cubic, periodic and stoichiometric cells of 168 atoms, with no surface and no hydrogen of their own. A learned potential cooled each from a melt, at 10 K/ps from 1,900 to 700 K, at no pressure. 2 more of this film's cells were dropped for beginning to crystallise. r²SCAN relaxed the cells to zero pressure, though a cube keeps a shear stress of about 1 GPa, and aged them: it put a vacancy (neutral, and +2) or a proton at each O, or a hydride beside each metal atom, relaxed, undid that and relaxed again, and kept any form that was over 0.04 eV lower with no O–O or metal–metal bond. A wider search can still find lower ones. A sputtered or ALD film isn't made so, and its structure may differ.", "known_errors": "An initial-state shift can have the wrong sign beside a defect: in our first 450 or so defects, r²SCAN's hole added 0.4 to 1.0 eV at a hydroxyl, and took 0.3 to 1.0 eV from a metal with trapped electrons, 0.2 ± 0.1 from a hydride's metal and 0.1 ± 0.2 from an O beside a vacancy. Beside a charged defect that was alone, with no free carriers, the shifts would be roughly 0.2 eV higher for each positive charge and lower for each negative one, which can be 100% of them, and that isn't added. The few drawn atoms leave the zero of the shifts with a hole unsure by about 0.04 eV, or 8% of a shift of 0.5 eV. In five defects' cells, a cutoff of 600 eV or four k-points moved r²SCAN's shifts by at most 0.01 eV, or 2% of their mean size. Between gases, such shifts were within about 5% of those of PySCF with all electrons, though each metal had only two or three gases. No larger cell was tried, and no second code has repeated a film.", "lab_check": "Against hydroxyls' measured O 1s shifts in eight crystalline hydroxides and oxyhydroxides, r²SCAN's were 14% (0.16 eV) off on average, mostly too small, which passes our bar of 25%. LAK's and HSE06's were 12% off. In amorphous InGaZnO₄, ZnGa₂O₄ and ZnAl₂O₄, seven separations of O 1s from a metal's line, less the same in that metal's own oxide, were 92% (0.23 eV) off in r²SCAN, which misses that bar, though the sources themselves scatter by 0.1 to 0.3 eV. The shifts of metal–metal bonds in GaSe and InSe had the right sign and were 33% too small, but are too few for a test. No shift at a vacancy or a hydride was checked.", "series": "XPS shifts: single H atoms in oxygen vacancies in amorphous In–Ga–Zn oxide (In:Ga:Zn = 5:1:3)", "cell": {"name": "cell 4, site 101", "atoms_with_no_defect": "In40 Ga8 Zn24 O96", "side_Å": 13.02, "film's_density_g/cm³": 6.31}, "charge": "−1", "hydrogen_is": "H on metal", "metals_about_the_vacant_site_in_the_perfect_film": "In2GaZn", "atoms_within_4_Å_of_the_defect_or_described_below,_by_their_numbers_in_this_cell,_xyz_in_Å": "the vacant site: -0.60 -1.70 1.69; H 167: 0.00 0.00 0.00; In 1: -0.39 -3.30 2.51; In 13: 1.32 -1.27 -0.20; In 29: -1.17 1.32 -0.68; In 4: -2.40 -1.25 2.06; O 95: -2.15 0.83 1.13; Zn 62: 1.67 1.33 1.71; O 127: 0.61 -2.14 4.12; O 145: 1.99 -0.59 1.81; O 151: 0.01 1.11 -2.58; O 132: 2.59 0.16 -1.09; O 136: -2.31 -0.25 -1.73; O 85: 1.46 2.50 0.21; O 123: 0.34 -2.97 -0.79; O 148: -1.29 -4.59 0.93; O 144: -2.02 -0.48 4.21; In 28: 0.01 0.03 4.43; O 78: -3.67 -2.34 0.67; O 84: -2.87 -3.24 3.53; O 131: 1.54 -4.23 1.81; Ga 45: 1.83 0.68 -2.73; Zn 59: -1.36 2.30 2.24; Zn 56: -1.15 -0.42 -3.29; O 116: 0.24 1.71 3.10; Ga 43: -2.90 -4.01 0.24; O 141: -1.16 3.36 0.52; O 77: 1.78 -1.29 -2.90; In 31: 2.67 -1.57 3.72; In 2: 0.83 -4.93 -0.06; Zn 65: -2.51 -2.14 5.14; O 96: -0.68 -5.20 3.59", "about_this_form": ["A wider search in r²SCAN has since found a lower form at this site and charge.", "In r²SCAN this form's highest filled level lies over the conduction edge or within 0.3 eV of it, so in a larger cell the band may take its electrons.", "Its H is bonded as at charge +1, and metals nearby trap the two further electrons. Except in Ga-rich films with no In, such forms nearly always lie over their site's form at +1 in HSE06, even with the Fermi level at the conduction edge."], "atoms": [{"line": "O 1s of atom 132", "is": "the most changed O within 4 Å", "neighbours_(and_how_many_O_each_metal_has)": "Ga at 1.89 Å (5 O), In at 2.11 Å (4 O), In at 2.42 Å (6 O), In at 2.61 Å (6 O)", "from_the_defect_Å": 2.82, "in_the_perfect_film": "Ga at 1.89 Å (4 O), In at 2.09 Å (5 O), In at 2.19 Å (6 O), Zn at 2.42 Å (5 O)", "moved_from_there_Å": 1.97, "initial-state_shift_in_r²SCAN_eV": -1.01, "of_which_the_change_from_the_perfect_film_eV": -1.18, "shift_with_the_hole_eV": {"r²SCAN": -1.11, "LAK": -1.14, "HSE06": -1.12}}, {"line": "In 3d of atom 13", "is": "the nearest metal to an H on metal", "neighbours": "O at 2.04, 2.11, 2.22 and 2.23 Å; H at 1.84 Å; nearest metal In at 3.14 Å", "from_the_defect_Å": 1.84, "in_the_perfect_film": "O at 2.03, 2.09, 2.10, 2.16 and 2.27 Å; nearest metal Zn at 3.21 Å", "moved_from_there_Å": 0.7, "initial-state_shift_in_r²SCAN_eV": 0.17, "of_which_the_change_from_the_perfect_film_eV": 0.31, "shift_with_the_hole_eV": {"r²SCAN": -0.04, "LAK": -0.06, "HSE06": -0.05}}, {"line": "In 3d of atom 4", "is": "a metal with a share of the trapped electrons", "neighbours": "O at 2.18, 2.19, 2.28, 2.31 and 2.52 Å; nearest metal In at 2.91 Å", "from_the_defect_Å": 1.89, "in_the_perfect_film": "O at 2.06, 2.12, 2.13, 2.24, 2.26 and 2.29 Å; nearest metal Zn at 3.20 Å", "moved_from_there_Å": 0.2, "s_electrons_gained_in_r²SCAN": 0.12, "initial-state_shift_in_r²SCAN_eV": 0.28, "of_which_the_change_from_the_perfect_film_eV": 0.49, "shift_with_the_hole_eV": {"r²SCAN": -0.37, "LAK": -0.39, "HSE06": -0.44}}, {"line": "In 3d of atom 1", "is": "a metal with a share of the trapped electrons", "neighbours": "O at 2.20, 2.22, 2.23 and 2.25 Å; nearest metal In at 2.91 Å", "from_the_defect_Å": 1.82, "in_the_perfect_film": "O at 2.07, 2.11, 2.19, 2.22, 2.23 and 2.50 Å; nearest metal Zn at 3.04 Å", "moved_from_there_Å": 0.26, "s_electrons_gained_in_r²SCAN": 0.11, "initial-state_shift_in_r²SCAN_eV": 0.34, "of_which_the_change_from_the_perfect_film_eV": 0.29, "shift_with_the_hole_eV": {"r²SCAN": -0.28, "LAK": -0.3, "HSE06": -0.36}}], "other_atoms_within_4_Å": {"columns": "the atom (and its neighbours), its distance from the defect in Å, its initial-state shift in r²SCAN, and the change in that from the perfect film, in eV", "rows": ["In 29 (5 O and 1 H, was 6 O) 1.89 0.50 0.12", "O 95 (In3Zn) 2.56 0.00 -0.08", "Zn 62 (4 O, was 5 O) 2.74 -0.01 0.26", "O 127 (In3Zn) 2.75 0.40 -0.03", "O 145 (In3Zn) 2.75 0.18 0.19", "O 151 (InGaZn2) 2.81 0.39 0.12", "O 136 (In2Zn2) 2.90 -0.29 -0.11", "O 85 (In2Zn) 2.90 -0.37 0.39", "O 123 (In3) 2.94 -0.36 0.25", "O 148 (In2GaZn) 3.07 -0.05 -0.07", "O 144 (In3Zn) 3.13 0.50 0.03", "In 28 (5 O) 3.29 0.30 -0.11", "O 78 (InGaZn2) 3.30 0.21 -0.05", "O 84 (InZn3, was In2Zn2) 3.30 -0.21 -0.27", "O 131 (In3Zn) 3.32 -0.02 -0.11", "Ga 45 (5 O, was 4 O) 3.36 -0.31 -0.40", "Zn 59 (4 O) 3.49 0.17 -0.01", "Zn 56 (4 O) 3.51 0.14 0.05", "O 116 (In2Zn2) 3.54 0.39 0.06", "Ga 43 (4 O) 3.57 -0.22 -0.08", "O 141 (In2GaZn) 3.59 0.35 -0.06", "O 77 (InGa2) 3.64 -0.01 -0.59", "In 31 (6 O) 3.86 0.00 -0.14", "In 2 (6 O) 3.95 -0.45 0.01", "Zn 65 (4 O) 3.96 0.00 -0.22", "O 96 (In2Zn2) 3.98 0.07 -0.29"]}, "initial-state_shifts_in_r²SCAN_of_the_cell's_95_O": {"mean_change_from_the_perfect_film_of_the_17_within_4_Å_eV": -0.11, "greatest_eV": {"here": 0.86, "at_the_same_sites_in_the_perfect_film": 0.92}, "number_over_+0.8_eV": {"here": 1, "at_the_same_sites_in_the_perfect_film": 1}}, "rough_addition_to_the_shifts_beside_the_defect_if_it_were_alone,_with_no_background_or_free_carriers,_as_a_point_charge_in_the_film's_calculated_static_permittivity_eV": -0.18, "mean_seconds_for_one_hole_on_16_vCPUs,_with_the_last_two_starting_from_r²SCAN's_orbitals": {"the start in PBEsol": 233, "r²SCAN": 432, "LAK": 442, "HSE06": 2329}, "run_times": ["r²SCAN ground state, with core levels and field gradients, in VASP, 2 runs (168 atoms): 606 to 646 s each on 16 vCPUs (AMD EPYC).", "single points with a core hole in r²SCAN, then LAK, then HSE06, in VASP, 4 runs (168 atoms): 2,966 to 4,703 s each on 16 vCPUs (AMD EPYC, Intel Xeon).", "LAK ground state, with core levels and field gradients, in VASP (168 atoms): 669 s on 16 vCPUs (Intel Xeon).", "HSE06 ground state, with core levels and field gradients, in VASP (168 atoms): 3,412 s on 16 vCPUs (AMD EPYC)."]}